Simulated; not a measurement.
{"formula": "Ca2Rh2ZnSn3", "space_group": "Cm", "property": "relaxed structure and formation energy", "method": {"name": "r²SCAN", "program": "dft", "known_error": "On alloys and other crystals with few anions or none in our tests, it missed measured formation enthalpies by 0.05 eV per atom and volumes by 1.5% on average. Its competing phases and elements may have used any of our builds. Put on one zero, their energies agreed within 0.13 meV per atom in nine of ten, but about one magnetic run in fifty ended in another state."}, "notes": ["A learned potential took the relaxation's first steps, and DFT finished it. No distortion of lower symmetry was looked for, except any that an order of spins or orbitals brings, so the crystal may be unstable against one.", "The values with spin–orbit coupling rest on a further run, with no atom moved. All the others leave it out.", "The hull is built from a list of measured and predicted phases of these elements, in the same method. Most of those were relaxed by a learned potential and then loosely by DFT, which in a few left the potential's cell as it was.", "In our tests the cohesive energies of 22 transition metals missed by 0.4 eV per atom on average, and a compound carries its elements' errors in proportion.", "The states at the Fermi level are averaged over about 0.1 eV.", "A label such as Ca1 counts that element's sites, in the structure's order.", "The formation energy is relative to fcc Ca, fcc Rh, hcp Zn and grey Sn.", "Our list of phases has no other structure of this formula, so none was compared.", "r²SCAN puts grey tin, the reference for Sn, about 0.1 eV per atom too far below white tin, the metal (against the real difference in Mehl et al., arXiv:2010.07168). So a metal's formation energy can be about 0.1 eV too high for each Sn atom, as our fit to measured intermetallics also finds, with a wide scatter. That changes its energy above the hull only where elemental Sn is a competing phase."], "structure": {"cell": {"a": 10.615, "b": 4.348, "c": 7.419, "beta": 90.29}, "sites": [["Ca", "2a", 0, 0, 0], ["Ca", "2a", 0.1317, 0, 0.4781], ["Rh", "2a", 0.2738, 0, 0.9919], ["Rh", "2a", 0.851, 0, 0.4953], ["Zn", "2a", 0.7232, 0, 0.1881], ["Sn", "2a", 0.4141, 0, 0.2899], ["Sn", "2a", 0.4175, 0, 0.6937], ["Sn", "2a", 0.708, 0, 0.8]], "relaxed_in": "r²SCAN", "before_relaxation": {"source": "a calculated one from the Open Quantum Materials Database", "space_group": "Cm", "cell": {"a": 10.639, "b": 4.38, "c": 7.497, "beta": 90.06}, "sites": [["Ca", "2a", 0, 0, 0], ["Ca", "2a", 0.1346, 0, 0.4797], ["Rh", "2a", 0.2757, 0, 0.9921], ["Rh", "2a", 0.8529, 0, 0.494], ["Zn", "2a", 0.7187, 0, 0.1906], ["Sn", "2a", 0.4181, 0, 0.2886], ["Sn", "2a", 0.4211, 0, 0.6935], ["Sn", "2a", 0.7093, 0, 0.7999]]}}, "values": {"formation_energy_eV_per_atom": -0.64, "energy_above_hull_meV_per_atom": 24, "cohesive_energy_eV_per_atom": 3.93, "band_gap_eV": 0.0, "states_at_fermi_level_per_eV_per_atom": 0.43, "unenhanced_sommerfeld_coefficient_mJ_per_K2_per_mol_of_atoms": 1.02, "density_g_per_cm3": 6.86, "volume_Å3_per_atom": 21.4, "magnetic_order": "none", "formation_energy_with_spin_orbit_eV_per_atom": -0.638, "band_gap_with_spin_orbit_eV": 0.0, "states_at_fermi_level_with_spin_orbit_per_eV_per_atom": 0.43, "dimensions_of_bonding": 3, "is_polar": true, "nearest_neighbours_Å": {"Rh–Zn": 2.65, "Rh–Sn": 2.66, "Ca–Rh": 2.91}, "neighbours": {"Ca1": "3 Rh (1 at 2.91 and 2 at 3.24 Å), 7 Sn at 3.19 to 3.44 Å, 3 Zn (1 at 3.26 and 2 at 3.50 Å) and 1 Ca at 3.81 Å", "Ca2": "3 Rh (1 at 2.98 and 2 at 3.19 Å), 2 Zn at 3.21 Å, 8 Sn at 3.31 to 3.53 Å and 1 Ca at 3.81 Å", "Rh1": "4 Sn (1 at 2.66 and 3 at 2.69 Å), 2 Zn at 2.67 Å and 3 Ca (1 at 2.91 and 2 at 3.24 Å)", "Rh2": "1 Zn at 2.65 Å, 5 Sn (2 at 2.72, 1 at 2.73 and 2 at 2.74 Å) and 3 Ca (1 at 2.98 and 2 at 3.19 Å)", "Zn": "3 Rh (1 at 2.65 and 2 at 2.67 Å), 4 Sn (1 at 2.88, 2 at 3.06 and 1 at 3.37 Å) and 5 Ca (2 at 3.21, 1 at 3.26 and 2 at 3.50 Å)", "Sn1": "3 Rh (1 at 2.66 and 2 at 2.74 Å), 1 Sn at 3.00 Å, 3 Zn (2 at 3.06 and 1 at 3.37 Å) and 5 Ca (2 at 3.19, 1 at 3.31 and 2 at 3.46 Å)", "Sn2": "3 Rh (1 at 2.69 and 2 at 2.72 Å), 4 Sn (1 at 3.00, 1 at 3.18 and 2 at 3.21 Å) and 5 Ca (2 at 3.26, 1 at 3.42 and 2 at 3.53 Å)", "Sn3": "3 Rh (2 at 2.69 and 1 at 2.73 Å), 1 Zn at 2.88 Å, 3 Sn (1 at 3.18 and 2 at 3.21 Å) and 5 Ca (2 at 3.33, 1 at 3.43 and 2 at 3.44 Å)"}, "lowest_mixture_of_other_formulas": [{"formula": "CaRhSn2", "space_group": "Cmcm", "share_of_atoms": 0.5, "formation_energy_eV_per_atom": -0.697, "structure_is_from": "the Materials Project"}, {"formula": "CaRhSn", "space_group": "Pnma", "share_of_atoms": 0.225, "formation_energy_eV_per_atom": -0.751, "structure_is_from": "OQMD"}, {"formula": "Rh2Zn5", "space_group": "Pbam", "share_of_atoms": 0.175, "formation_energy_eV_per_atom": -0.411, "structure_is_by_analogy": true}, {"formula": "CaSn", "space_group": "Cmcm", "share_of_atoms": 0.1, "formation_energy_eV_per_atom": -0.75, "structure_is_from": "the Materials Project"}], "energy_above_that_mixture_meV_per_atom": 24}, "notes_on_the_results": {"notes": ["No lower state came from starting with parallel or opposed spins."]}, "run_times": {"relaxation_and_ground_state": ["The learned potential PET-MAD, first guess at the structure, which DFT may not use (8 atoms): 11 s on 4 vCPUs (AMD EPYC).", "r²SCAN single point, 5 runs (8 atoms): from 16 s (60 k-points, spin-polarised) to 19 s (240 k-points, light settings) on 4 vCPUs (AMD EPYC), summing to 89 s.", "r²SCAN single point, 9 runs: from 11 s (8 atoms, 225 k-points, spin-polarised, light settings) to 28 s (16 atoms, 120 k-points, spin-polarised, light settings) on 16 vCPUs (AMD EPYC), summing to 2.4 min.", "r²SCAN relaxation (8 atoms, 240 k-points, 6 steps): 16 s on 16 vCPUs (AMD EPYC).", "r²SCAN single point with band energies (8 atoms, 288 k-points, bands at 377 k-points): 20 s on 16 vCPUs (AMD EPYC).", "r²SCAN single point with density of states (8 atoms, 108 k-points, 864-point k-mesh for the density of states): 14 s on 16 vCPUs (AMD EPYC).", "r²SCAN+SOC single point with density of states (8 atoms, 108 k-points, 864-point k-mesh for the density of states): 49 s on 16 vCPUs (AMD EPYC).", "Together these used 71 vCPU-minutes."]}}